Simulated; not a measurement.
{"formula": "Pu2Sc2CBi2", "space_group": "I4/mmm", "property": "relaxed structure and formation energy", "method": {"name": "r²SCAN", "program": "dft", "known_error": "On compounds of Pa to Cm in our tests, with or without rVV10, it missed over 50 measured formation enthalpies by 0.07 to 0.08 eV per atom and 147 volumes by 2.2% on average."}, "notes": ["A learned potential took the relaxation's first steps, and DFT finished it. No distortion of lower symmetry was looked for, except any that an order of spins or orbitals brings, so the crystal may be unstable against one.", "The values with spin–orbit coupling rest on a further run, with no atom moved and the spins started along c. All the others leave it out. With Pa to Cm we haven't tested the coupling's effect on the formation energy against measurement, and it can differ much between functionals and between programs.", "The hull is built from a list of measured and predicted phases of these elements, in the same method. Most of those were relaxed by a learned potential and then loosely by DFT, which in a few left the potential's cell as it was.", "In our tests the cohesive energies of 22 transition metals missed by 0.4 eV per atom on average, and a compound carries its elements' errors in proportion.", "In our tests the cohesive energies of Th to Cm missed by up to 1 eV per atom.", "Without spin–orbit coupling, which lowers free atoms of Tl, Pb, Bi and Po, the cohesive energy is too high.", "The density takes Pu's mass number as 244.", "The states at the Fermi level are averaged over about 0.1 eV.", "Our list of phases has no other structure of this formula, so none was compared.", "A partly filled 5f shell has several states in r²SCAN, and a calculation can end in one that is up to 0.1 eV per atom above the lowest, with another gap and another ranking of the magnetic orders. In our tests, r²SCAN's volumes for metals with moments on plutonium ran from 6% too small to 10% too large.", "The moments on plutonium are the spins alone, without the orbital moment, which opposes the spin and is usually as large or larger. The real moments on plutonium, and their order, may be quite different, and in many such metals they vanish. With five 5f electrons plutonium's real moment is about 1 μB at most, and with six it is zero, so a larger spin here doesn't mean a larger real moment.", "Plutonium has no stable isotope, so this crystal is radioactive.", "DFT can miss strong correlation in the 5f bands of plutonium, so the real states at the Fermi level may be quite different.", "r²SCAN can give a metal moments that are too large, or that the real one lacks, and can choose the wrong order."], "caution": "Some of these results are doubtful; see the notes after them.", "structure": {"cell": {"a": 4.622, "c": 16.106}, "sites": [["Pu", "4e", 0, 0, 0.1544], ["Sc", "4c", 0, 0.5, 0], ["C", "2a", 0, 0, 0], ["Bi", "4e", 0, 0, 0.3645]], "relaxed_in": "r²SCAN", "before_relaxation": {"source": "a calculated one from the Alexandria database", "space_group": "I4/mmm", "cell": {"a": 4.634, "c": 15.943}, "sites": [["Pu", "4e", 0, 0, 0.1544], ["Sc", "4c", 0, 0.5, 0], ["C", "2a", 0, 0, 0], ["Bi", "4e", 0, 0, 0.3637]]}}, "values": {"formation_energy_eV_per_atom": -0.826, "energy_above_hull_meV_per_atom": 0, "cohesive_energy_eV_per_atom": 4.64, "band_gap_eV": 0.0, "states_at_fermi_level_per_eV_per_atom": 1.29, "unenhanced_sommerfeld_coefficient_mJ_per_K2_per_mol_of_atoms": 3.03, "density_g_per_cm3": 9.73, "volume_Å3_per_atom": 24.58, "magnetic_order": "ferromagnetic", "kind_of_order_is_decided_in_this_method": true, "net_moment_μB_per_formula_unit": 11.94, "formation_energy_with_spin_orbit_eV_per_atom": -0.78, "band_gap_with_spin_orbit_eV": 0.0, "states_at_fermi_level_with_spin_orbit_per_eV_per_atom": 0.93, "dimensions_of_bonding": 3, "is_polar": false, "nearest_neighbours_Å": {"Sc–C": 2.31, "Pu–C": 2.49, "Sc–Bi": 3.18}, "neighbours": {"Pu": "1 C at 2.49 Å, 5 Bi (4 at 3.28 and 1 at 3.39 Å) and 4 Sc at 3.39 Å", "Sc": "2 C at 2.31 Å (180° apart), 4 Bi at 3.18 Å, 4 Sc at 3.27 Å and 4 Pu at 3.39 Å", "C": "4 Sc at 2.31 Å and 2 Pu at 2.49 Å [CSc₄Pu₂ octahedron]", "Bi": "4 Sc at 3.18 Å and 5 Pu (4 at 3.28 and 1 at 3.39 Å)"}, "lowest_mixture_of_other_formulas": [{"formula": "Pu4Bi3", "space_group": "I-43d", "share_of_atoms": 0.5, "formation_energy_eV_per_atom": -0.779, "structure_is_from": "the Materials Project"}, {"formula": "Sc4C3", "space_group": "I-43d", "share_of_atoms": 0.25, "formation_energy_eV_per_atom": -0.641, "structure_is_from": "the Materials Project"}, {"formula": "Sc4CBi2", "space_group": "I4/mmm", "share_of_atoms": 0.25, "formation_energy_eV_per_atom": -0.828, "structure_is_from": "OQMD"}], "energy_above_that_mixture_meV_per_atom": -70}, "notes_on_the_results": {"notes": ["The formation energy is relative to distorted δ-Pu (not its usual form, antiferromagnetic in r²SCAN, unlike the real metal), hcp Sc (ferromagnetic in r²SCAN, unlike the real metal; the moments lower that metal by about 40 meV per Sc atom), graphite and rhombohedral Bi.", "The relaxed crystal is itself among the listed phases, one from Alexandria.", "Spin–orbit coupling's change in the states at the Fermi level is so large that it may come from a sharp peak in the density of states, and is then unreliable."]}, "run_times": {"relaxation_and_ground_state": ["The learned potential PET-OMat, first guess at the structure, which DFT may not use (7 atoms): 12 s on 4 vCPUs (AMD EPYC).", "r²SCAN single point, 8 runs (spin-polarised): from 15 s (7 atoms, 75 k-points) to 47 s (7 atoms, 512 k-points) on 4 vCPUs, summing to 4.3 min.", "r²SCAN single point, 6 runs (spin-polarised): from 21 s (14 atoms, 144 k-points, light settings) to 1.8 min (28 atoms, 108 k-points, light settings) on 16 vCPUs, summing to 4.6 min.", "r²SCAN relaxation, 2 runs (spin-polarised): 59 s (7 atoms, 243 k-points, 6 steps) and 2.5 min (14 atoms, 120 k-points, 5 steps) on 16 vCPUs (Intel Xeon).", "r²SCAN single point with band energies (7 atoms, 512 k-points, bands at 128 k-points, spin-polarised): 57 s on 16 vCPUs (Intel Xeon).", "r²SCAN single point with density of states (7 atoms, 147 k-points, 1,176-point k-mesh for the density of states, spin-polarised): 8 s on 16 vCPUs (AMD EPYC).", "r²SCAN+SOC single point with density of states (7 atoms, 147 k-points, 1,176-point k-mesh for the density of states): 2.0 min on 16 vCPUs (Intel Xeon).", "Together these used 3.3 vCPU-hours."]}}